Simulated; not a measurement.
{"formula": "Rb2WF6", "space_group": "P-3m1", "property": "relaxed structure and formation energy", "method": {"name": "r²SCAN+U (U = 3 eV on W)", "program": "dft", "known_error": "On oxides and halides with a U in our tests, it missed measured formation enthalpies by 0.03 eV per atom and volumes by 1% on average. Its competing phases and elements may have used any of our builds. Put on one zero, their energies agreed within 0.13 meV per atom in nine of ten, but about one magnetic run in fifty ended in another state."}, "notes": ["A learned potential took the relaxation's first steps, and DFT finished it. No distortion of lower symmetry was looked for, except any that an order of spins or orbitals brings, so the crystal may be unstable against one.", "The values with spin–orbit coupling rest on a further run, with no atom moved and the spins started along c. All the others leave it out.", "The hull is built from a list of measured and predicted phases of these elements, in the same method. Most of those were relaxed by a learned potential and then loosely by DFT, which in a few left the potential's cell as it was.", "The energies of the metals with a U, and of O₂, F₂ and Cl₂, each have a shift that is fitted to measured formation enthalpies.", "In our tests on fluorides of Cr and Co, the method favoured the metal's higher valence by about 0.2 eV per metal atom, which bears on the energy above the hull.", "The formation energy is relative to bcc Rb, W's fitted energy and F₂'s fitted energy.", "The formation energy isn't corrected for spin–orbit coupling.", "The gap in r²SCAN+U may be too narrow, but a U on Mo or W can also open a gap in a crystal that is really a metal.", "The magnetic orders were compared without spin–orbit coupling, which is strong on W, and can change which is lowest.", "r²SCAN+U can choose the wrong magnetic order, or give one to a crystal that really has none."], "caution": "Some of these results are doubtful; see the notes after them.", "values": {"formation_energy_eV_per_atom": -2.972, "energy_above_hull_meV_per_atom": 0, "band_gap_eV": 2.21, "gap_is_direct": false, "least_direct_gap_eV": 2.28, "density_g_per_cm3": 5.17, "volume_Å3_per_atom": 16.72, "magnetic_order": "ferromagnetic", "kind_of_order_is_decided_in_this_method": false, "net_moment_μB_per_formula_unit": 2.0, "band_gap_with_spin_orbit_eV": 2.2, "dimensions_of_bonding": 3, "is_polar": false, "nearest_neighbours_Å": {"W–F": 1.98, "Rb–F": 2.92}, "neighbours": {"Rb": "12 F (3 at 2.92, 6 at 3.02 and 3 at 3.14 Å) [RbF₁₂ anticuboctahedron]", "W": "6 F at 1.98 Å [WF₆ octahedron]", "F": "1 W at 1.98 Å and 4 Rb (1 at 2.92, 2 at 3.02 and 1 at 3.14 Å)"}, "shortest_distances_of_other_pairs_Å": {"Rb–W": 3.75, "Rb–Rb": 3.98}, "lowest_mixture_of_other_formulas": [{"formula": "Rb3WF8", "space_group": "P6_3mc", "share_of_atoms": 0.533, "formation_energy_eV_per_atom": -3.002, "structure_is_by_analogy": true}, {"formula": "Rb2WF7", "space_group": "Pmmn", "share_of_atoms": 0.444, "formation_energy_eV_per_atom": -3.007, "structure_is_by_analogy": true}, {"formula": "W", "share_of_atoms": 0.022}], "energy_above_that_mixture_meV_per_atom": -34}, "structure": {"cell": {"a": 6.005, "c": 4.82}, "sites": [["Rb", "2d", "1/3", "2/3", 0.2978], ["W", "1a", 0, 0, 0], ["F", "6i", 0.1574, 0.8426, 0.7686]], "relaxed_in": "r²SCAN+U (U = 3 eV on W)", "before_relaxation": {"source": "a calculated one, made by putting other elements into a structure from the Materials Project or the Crystallography Open Database and relaxing it with the learned potential PET-OMat", "space_group": "P-3m1", "cell": {"a": 6.168, "c": 4.916}, "sites": [["Rb", "2d", "1/3", "2/3", 0.31], ["W", "1a", 0, 0, 0], ["F", "6i", 0.1585, 0.8415, 0.7752]]}}, "notes_on_the_results": {"notes": ["Another state ties with parallel spins, which are shown by convention.", "The lowest orders that were compared lie within 1 meV per magnetic atom of each other, so in this method the crystal would order only below about 10 K, if at all, unless other pairs of spins couple more strongly.", "Another structure of this formula, one built by analogy with a form of Rb₂CrF₆, in space group I4/mmm, lies 33 meV per atom above the crystal.", "The relaxed crystal is itself among the listed phases, one from our own calculations.", "The lowest calculated mixture of competing phases rests on the fitted energy of W, with which that metal's compounds are usually off by 0.1 eV for each of its atoms, and seldom by over 0.3. Alloys and other metal-rich compounds of W are left out in r²SCAN+U, and one of them might lower the mixture.", "The magnetic order is undecided, since the lowest states are too close to rank with confidence.", "The gap depends on the order: in r²SCAN+U and on the same k-points, another state, with opposed spins and no net moment, has a gap that is 0.06 eV wider.", "Occupations of the d shells' natural orbitals, out of 1 for each spin, with U = 3 eV on W: W, majority 0.99 × 2, 0.27 × 2, 0.19 and minority 0.26 × 2, 0.16, 0.14 × 2.", "The electrons with a U may settle in several states, and this is the lowest that a search found in this cell.", "The band gap is indirect, from M to Γ. Both edges of the gap belong to the majority spin. The least direct gap within one spin lies at M."]}, "run_times": {"relaxation_and_ground_state": ["r²SCAN+U single point, 6 runs (spin-polarised): from 3 s (9 atoms, 36 k-points, light settings) to 91 s (18 atoms, 126 k-points) on 4 vCPUs (Intel Xeon), summing to 2.1 min.", "r²SCAN+U search for the lowest filling of the orbitals, 2 runs (9 atoms, 18 k-points, spin-polarised, light settings): 3 to 24 s each on 4 vCPUs (Intel Xeon).", "r²SCAN+U relaxation (9 atoms, 80 k-points, spin-polarised, 6 steps): 11 s on 4 vCPUs (AMD EPYC).", "r²SCAN+U single point (9 atoms, 80 k-points, light settings): 10 s on 4 vCPUs (Intel Xeon).", "r²SCAN+U single point, 5 runs (spin-polarised, light settings): from 16 s (9 atoms, 80 k-points) to 33 s (18 atoms, 40 k-points) on 4 vCPUs (Intel Xeon), summing to 1.9 min.", "r²SCAN+U single point with band energies, 3 runs (9 atoms, spin-polarised): from 12 s (48 k-points, bands at 12 k-points) to 29 s (252 k-points, bands at 68 k-points) on 4 vCPUs (Intel Xeon), summing to 59 s.", "r²SCAN+U+SOC single point with band energies (9 atoms, 48 k-points, bands at 12 k-points): 44 s on 4 vCPUs (Intel Xeon 6975P-C).", "Together these used 26 vCPU-minutes."]}}